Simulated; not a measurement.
{"formula": "LaIrO3", "space_group": "Pnma", "property": "surface energy and band edges", "of": {"face": "(1 0 0)", "termination": "2 O, with La at 0.74 Å beneath it as cut"}, "method": {"name": "r²SCAN on a slab, with HSE06 for the band edges that are marked so", "program": "dft", "known_error": "In our tests on ten faces, ionisation energies were on average 0.4 eV off in HSE06 and 0.8 in r²SCAN, and up to 1.1 and 1.7 too low (MgO), and seven faces' affinities 0.3 and 0.4 eV off on average, and up to 0.9 and 1.2; the surface energy is untested."}, "notes": ["The band edges are the crystal's own, and leave out the face's states in the gap.", "The cut breaks 13.9 La–O (2.45 to 2.62 Å) and 9.3 Ir–O (2.09 Å) bonds per nm², for the two new faces together.", "The slab is bare and stoichiometric. A learned potential (PET-OMat) chose its cut and starting positions, from which r²SCAN relaxed it, with its middle held. A reconstruction may have been missed.", "The values leave out spin–orbit coupling.", "The remaining notes are on the crystal's structure and ground state.", "In our tests on compounds of Rh, Ir, Pd, Pt or Au with oxygen or a halogen, the gap in r²SCAN was typically 30 to 50% narrower than HSE06's, which may itself be too wide."], "structure": {"cell": {"a": 5.897, "b": 7.928, "c": 5.446}, "sites": [["La", "4c", 0.0715, 0.25, 0.4775], ["Ir", "4a", 0, 0, 0], ["O", "4c", 0.4703, 0.25, 0.6044], ["O", "8d", 0.1978, 0.5509, 0.6866]], "relaxed_in": "r²SCAN", "starting_structure": "a calculated one from the Alexandria database", "slab": {"atoms": 60, "thickness_A": 17.7, "surface_cell": {"a": 5.45, "b": 7.93, "gamma": 90.0}}}, "values": {"surface_energy_J_per_m2": 1.5, "ionisation_energy_eV": 3.86, "electron_affinity_eV": 2.76, "ionisation_energy_hse06_eV": 4.35, "electron_affinity_hse06_eV": 2.05, "gap_at_face_eV": 0.41, "empty_surface_states_below_conduction_bottom_eV": 0.69, "tensile_surface_stress_averaged_over_directions_N_per_m": 1.9, "outer_atoms_move_out_from_slab_middle_A": {"O": -0.11}}, "ground_state": {"method": "r²SCAN", "program": "dft", "energy_above_hull_meV_per_atom": 75, "magnetic_order": "none"}, "notes_on_the_results": {"notes": ["The band edges in HSE06 rest on its gap for the crystal, of 2.30 eV. In our tests on eight semiconductors of Ru or Ir, HSE06's gaps were 0.3 eV wider than measured on average, and r²SCAN's were the nearer in six."]}, "run_times": {"this_property": ["The learned potential PET-OMat, first guess at the structure, which DFT may not use (20 atoms): 9 s on 4 vCPUs (AMD EPYC).", "The learned potential PET-OMat, screening and relaxations of candidate slabs, 3 runs (at most 128 atoms): from 1.8 min (1 face) to 12 min (13 faces) on 16 vCPUs, summing to 15 min.", "r²SCAN relaxation in a fixed cell (40 atoms, 9 k-points, cell with vacuum, 12 steps): 78 s on 4 vCPUs (AMD EPYC 9R05).", "r²SCAN relaxation in a fixed cell (40 atoms, 35 k-points, cell with vacuum, 9 steps): 2.0 min on 16 vCPUs (AMD EPYC).", "r²SCAN single point, 2 runs: 19 s (20 atoms, 840 k-points) and 2.6 min (40 atoms, 70 k-points, cell with vacuum) on 16 vCPUs (AMD EPYC).", "r²SCAN relaxation in a fixed cell, 4 runs (cell with vacuum): from 45 s (60 atoms, 15 k-points, 7 steps) to 2.3 min (120 atoms, 12 k-points, 7 steps) on 16 vCPUs (AMD EPYC), summing to 5.8 min.", "r²SCAN relaxation in a fixed cell (40 atoms, 9 k-points, cell with vacuum, 10 steps): 1.7 min on 4 vCPUs (Intel Xeon 6975P-C).", "r²SCAN single point, 6 runs: from 11 s (40 atoms, 75 k-points) to 84 s (60 atoms, 70 k-points, cell with vacuum) on 16 vCPUs (AMD EPYC), summing to 4.5 min.", "r²SCAN single point, 4 runs: from 25 s (40 atoms, 9 k-points, cell with vacuum) to 98 s (40 atoms, 24 k-points, cell with vacuum) on 4 vCPUs, summing to 3.2 min.", "HSE06 single point with band energies (20 atoms, 64 k-points, bands at 1 k-point): 78 s on 16 vCPUs (Intel Xeon).", "r²SCAN single point with band energies, 2 runs (20 atoms, bands at 1 k-point): 10 s (36 k-points) and 16 s (64 k-points) on 4 vCPUs (AMD EPYC).", "r²SCAN single point with band energies, 2 runs (cell with vacuum): 70 s (60 atoms, 24 k-points, bands at 22 k-points) and 2.6 min (120 atoms, 15 k-points, bands at 18 k-points) on 16 vCPUs (AMD EPYC).", "HSE06 single point, 3 runs (cell with vacuum): from 91 s (40 atoms, 9 k-points) to 4.4 min (80 atoms, 6 k-points) on 16 vCPUs (AMD EPYC), summing to 8.2 min.", "Together these used 12 vCPU-hours.", "These runs were for 3 cuts of its faces together."]}}